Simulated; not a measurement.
{"formula": "LaMgSi", "space_group": "I4/mmm", "property": "electric field gradients and quadrupole couplings", "method": {"name": "r²SCAN", "program": "dft", "known_error": "In our tests on 74 crystals, 83 quadrupole couplings of various elements lay typically 10% from the measured ones, and within 25% four times in five, though small ones can be far off."}, "notes": ["The gradients are for atoms at rest. Vzz is the tensor's principal value of largest size. A coupling is the size of eQVzz/h, for the isotope's tabulated quadrupole moment Q (Stone, IAEA, INDC(NDS)-0833, 2021)."], "caution": "Some of these results are doubtful; see the notes after them.", "values": {"sites": {"La": {"Vzz_1e21_V_per_m2": 4.34, "asymmetry": 0.0, "Vzz_axis": "along c (towards a neighbouring Si)", "isotope": "139La", "quadrupole_coupling_size_MHz": 21.6, "highest_NQR_line_MHz": 4.64}, "Mg": {"Vzz_1e21_V_per_m2": -0.25, "asymmetry": 0.86, "isotope": "25Mg", "quadrupole_coupling_size_MHz": 1.22, "highest_NQR_line_MHz": 0.33}, "Si": {"Vzz_1e21_V_per_m2": 1.56, "asymmetry": 0.0}}}, "structure": {"cell": {"a": 4.326, "c": 15.969}, "sites": [["La", "4e", 0, 0, 0.1675], ["Mg", "4c", 0, 0.5, 0], ["Si", "4e", 0, 0, 0.3742]], "relaxed_in": "r²SCAN", "starting_structure": "a calculated one from the Alexandria database"}, "ground_state": {"method": "r²SCAN", "program": "dft", "energy_above_hull_meV_per_atom": 24, "magnetic_order": "none"}, "notes_on_the_results": {"notes": ["At Mg and Si, a coarser mesh of k-points may change the gradient by up to a quarter, or by 0.04 × 10²¹ V/m² where it is small.", "Where the asymmetry is near 1, Vzz's sign and axis say little."]}, "run_times": {"this_property": ["r²SCAN single point with electric field gradients (6 atoms, 2,700 k-points): 9 s on 16 vCPUs (AMD EPYC).", "r²SCAN single point with electric field gradients (6 atoms, 1,600 k-points): 21 s on 4 vCPUs (AMD EPYC).", "Together these used 3.8 vCPU-minutes."]}}